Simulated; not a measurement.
{"series": "On CaF₂(111), one Ca atom takes one Me₂amd after another", "what_changes": "their number", "about": "These values are gathered from the members' own records, and the series may have further members that aren't given here. A pair of members is compared in the methods that have both. The methods disagree on it if two put it in opposite orders, each by more than any stated margin, and it's otherwise too close to tell if one is within that margin. Signs are counted likewise. A percentage is null where the mean size is within the margin. Agreement between methods doesn't show that they're right.", "quantities": [{"quantity": "the energy to take up the last ligand from its acid, in eV", "methods_and_checks": ["A model of a step in thermal atomic layer etching. Materials and reagents are varied systematically, so this pair needn't be a known or workable etch. Each value is the energy of its equation's right side less the left, so a large positive one is a very unfavourable step. What isn't in square brackets is a gas. Each gas is the one written molecule, though some would condense or form dimers, as those of Al and Ga do strongly. Plane-wave PAW DFT, with no zero-point terms. Learned potentials proposed the structures, r²SCAN+rVV10 converged them, and any other method is a single point on those. RPBE has no dispersion term, so can put a state that dispersion binds, as it does a large adsorbed molecule, far too high. This sort missed our check against the temperatures at which chlorosilanes and TiCl₄ begin to etch fluoride powders, which tests only an order. Over 17 cases, the energy of an atom's whole removal from one flat face in r²SCAN+rVV10 put 28 of 38 like pairs (74%) in the measured order, where the mark was 75% and chance gives 50%. Those cases rest on seven slabs, and no other ligand or sort of surface was tested. With two or more ligands on the atom, one search alone can miss a far lower form. "], "members": [{"member": "1", "note": "[surface] + H(Me₂amd) → [Ca with 1 Me₂amd] + HF. Me₂amd is N,N'-dimethylacetamidinate.", "r²SCAN+rVV10": 1.32, "HSE06-D3(BJ)": 1.16, "rev-vdW-DF2": 1.37, "RPBE": 2.0, "ωB97M-V": 1.32}, {"member": "2", "note": "[Ca with 1 Me₂amd] + H(Me₂amd) → [Ca with 2 Me₂amd] + HF. Me₂amd is N,N'-dimethylacetamidinate. By a learned potential, the surface with 2 Me₂amd on its Ca atom and 2 F fewer is metastable by about 0.3 eV.", "r²SCAN+rVV10": 1.19, "HSE06-D3(BJ)": 1.04, "rev-vdW-DF2": 1.22, "RPBE": 2.11, "ωB97M-V": 1.16}], "agreement": {"margin": 0.03, "all methods but RPBE": {"on_each_member's_sign": {"agree": 2, "disagree": 0}, "on_each_pair's_order": {"agree": 1, "disagree": 0}}, "all methods": {"on_each_member's_sign": {"agree": 2, "disagree": 0}, "on_each_pair's_order": {"agree": 0, "disagree": 1}}, "HSE06-D3(BJ) against r²SCAN+rVV10": {"on_each_member's_sign": {"agree": 2, "disagree": 0}, "on_each_pair's_order": {"agree": 1, "disagree": 0}, "mean_difference": -0.155, "mean_absolute_difference_as_percent_of_the_mean_size": 12.4, "mean_absolute_difference_in_changes_between_members_as_percent_of_their_mean_size": 7.7}, "rev-vdW-DF2 against r²SCAN+rVV10": {"on_each_member's_sign": {"agree": 2, "disagree": 0}, "on_each_pair's_order": {"agree": 1, "disagree": 0}, "mean_difference": 0.04, "mean_absolute_difference_as_percent_of_the_mean_size": 3.2, "mean_absolute_difference_in_changes_between_members_as_percent_of_their_mean_size": 15.4}, "ωB97M-V against r²SCAN+rVV10": {"on_each_member's_sign": {"agree": 2, "disagree": 0}, "on_each_pair's_order": {"agree": 1, "disagree": 0}, "mean_difference": -0.015, "mean_absolute_difference_as_percent_of_the_mean_size": 1.2, "mean_absolute_difference_in_changes_between_members_as_percent_of_their_mean_size": 23.1}, "RPBE against r²SCAN+rVV10": {"on_each_member's_sign": {"agree": 2, "disagree": 0}, "on_each_pair's_order": {"agree": 0, "disagree": 1}, "mean_difference": 0.8, "mean_absolute_difference_as_percent_of_the_mean_size": 63.7, "mean_absolute_difference_in_changes_between_members_as_percent_of_their_mean_size": 184.6}}}, {"quantity": "the energy for the atom to leave with its ligands, in eV", "methods_and_checks": ["A model of a step in thermal atomic layer etching. Materials and reagents are varied systematically, so this pair needn't be a known or workable etch. Each value is the energy of its equation's right side less the left, so a large positive one is a very unfavourable step. What isn't in square brackets is a gas. Each gas is the one written molecule, though some would condense or form dimers, as those of Al and Ga do strongly. Plane-wave PAW DFT, with no zero-point terms. Learned potentials proposed the structures, r²SCAN+rVV10 converged them, and any other method is a single point on those. RPBE has no dispersion term, so can put a state that dispersion binds, as it does a large adsorbed molecule, far too high. This sort missed our check against the temperatures at which chlorosilanes and TiCl₄ begin to etch fluoride powders, which tests only an order. Over 17 cases, the energy of an atom's whole removal from one flat face in r²SCAN+rVV10 put 28 of 38 like pairs (74%) in the measured order, where the mark was 75% and chance gives 50%. Those cases rest on seven slabs, and no other ligand or sort of surface was tested. With two or more ligands on the atom, one search alone can miss a far lower form. "], "members": [{"member": "1", "note": "[Ca with 1 Me₂amd] → [vacancy] + CaF(Me₂amd).", "r²SCAN+rVV10": 5.49, "HSE06-D3(BJ)": 5.48, "rev-vdW-DF2": 4.85, "RPBE": 3.12, "ωB97M-V": 5.55}, {"member": "2", "note": "[Ca with 2 Me₂amd] → [vacancy] + Ca(Me₂amd)₂. By a learned potential, the surface with 2 Me₂amd on its Ca atom and 2 F fewer is metastable by about 0.3 eV.", "r²SCAN+rVV10": 4.68, "HSE06-D3(BJ)": 4.77, "rev-vdW-DF2": 4.05, "RPBE": 1.54, "ωB97M-V": 4.77}], "agreement": {"margin": 0.03, "all methods but RPBE": {"on_each_member's_sign": {"agree": 2, "disagree": 0}, "on_each_pair's_order": {"agree": 1, "disagree": 0}}, "all methods": {"on_each_member's_sign": {"agree": 2, "disagree": 0}, "on_each_pair's_order": {"agree": 1, "disagree": 0}}, "HSE06-D3(BJ) against r²SCAN+rVV10": {"on_each_member's_sign": {"agree": 2, "disagree": 0}, "on_each_pair's_order": {"agree": 1, "disagree": 0}, "mean_difference": 0.04, "mean_absolute_difference_as_percent_of_the_mean_size": 1.0, "mean_absolute_difference_in_changes_between_members_as_percent_of_their_mean_size": 12.3}, "rev-vdW-DF2 against r²SCAN+rVV10": {"on_each_member's_sign": {"agree": 2, "disagree": 0}, "on_each_pair's_order": {"agree": 1, "disagree": 0}, "mean_difference": -0.635, "mean_absolute_difference_as_percent_of_the_mean_size": 12.5, "mean_absolute_difference_in_changes_between_members_as_percent_of_their_mean_size": 1.2}, "ωB97M-V against r²SCAN+rVV10": {"on_each_member's_sign": {"agree": 2, "disagree": 0}, "on_each_pair's_order": {"agree": 1, "disagree": 0}, "mean_difference": 0.075, "mean_absolute_difference_as_percent_of_the_mean_size": 1.5, "mean_absolute_difference_in_changes_between_members_as_percent_of_their_mean_size": 3.7}, "RPBE against r²SCAN+rVV10": {"on_each_member's_sign": {"agree": 2, "disagree": 0}, "on_each_pair's_order": {"agree": 1, "disagree": 0}, "mean_difference": -2.75, "mean_absolute_difference_as_percent_of_the_mean_size": 54.2, "mean_absolute_difference_in_changes_between_members_as_percent_of_their_mean_size": 95.1}}}, {"quantity": "the energy of the whole removal from this site, in eV", "methods_and_checks": ["A model of a step in thermal atomic layer etching. Materials and reagents are varied systematically, so this pair needn't be a known or workable etch. Each value is the energy of its equation's right side less the left, so a large positive one is a very unfavourable step. What isn't in square brackets is a gas. Each gas is the one written molecule, though some would condense or form dimers, as those of Al and Ga do strongly. Plane-wave PAW DFT, with no zero-point terms. Learned potentials proposed the structures, r²SCAN+rVV10 converged them, and any other method is a single point on those. RPBE has no dispersion term, so can put a state that dispersion binds, as it does a large adsorbed molecule, far too high. This sort missed our check against the temperatures at which chlorosilanes and TiCl₄ begin to etch fluoride powders, which tests only an order. Over 17 cases, the energy of an atom's whole removal from one flat face in r²SCAN+rVV10 put 28 of 38 like pairs (74%) in the measured order, where the mark was 75% and chance gives 50%. Those cases rest on seven slabs, and no other ligand or sort of surface was tested. With two or more ligands on the atom, one search alone can miss a far lower form. "], "members": [{"member": "1", "note": "[surface] + H(Me₂amd) → [vacancy] + CaF(Me₂amd) + HF.", "r²SCAN+rVV10": 6.81, "HSE06-D3(BJ)": 6.64, "rev-vdW-DF2": 6.21, "RPBE": 5.13, "ωB97M-V": 6.87}, {"member": "2", "note": "[surface] + 2 H(Me₂amd) → [vacancy] + Ca(Me₂amd)₂ + 2 HF.", "r²SCAN+rVV10": 7.2, "HSE06-D3(BJ)": 6.97, "rev-vdW-DF2": 6.64, "RPBE": 5.65, "ωB97M-V": 7.26}], "agreement": {"margin": 0.03, "all methods but RPBE": {"on_each_member's_sign": {"agree": 2, "disagree": 0}, "on_each_pair's_order": {"agree": 1, "disagree": 0}}, "all methods": {"on_each_member's_sign": {"agree": 2, "disagree": 0}, "on_each_pair's_order": {"agree": 1, "disagree": 0}}, "HSE06-D3(BJ) against r²SCAN+rVV10": {"on_each_member's_sign": {"agree": 2, "disagree": 0}, "on_each_pair's_order": {"agree": 1, "disagree": 0}, "mean_difference": -0.2, "mean_absolute_difference_as_percent_of_the_mean_size": 2.9, "mean_absolute_difference_in_changes_between_members_as_percent_of_their_mean_size": 15.4}, "rev-vdW-DF2 against r²SCAN+rVV10": {"on_each_member's_sign": {"agree": 2, "disagree": 0}, "on_each_pair's_order": {"agree": 1, "disagree": 0}, "mean_difference": -0.58, "mean_absolute_difference_as_percent_of_the_mean_size": 8.3, "mean_absolute_difference_in_changes_between_members_as_percent_of_their_mean_size": 10.3}, "ωB97M-V against r²SCAN+rVV10": {"on_each_member's_sign": {"agree": 2, "disagree": 0}, "on_each_pair's_order": {"agree": 1, "disagree": 0}, "mean_difference": 0.06, "mean_absolute_difference_as_percent_of_the_mean_size": 0.9, "mean_absolute_difference_in_changes_between_members_as_percent_of_their_mean_size": 0.0}, "RPBE against r²SCAN+rVV10": {"on_each_member's_sign": {"agree": 2, "disagree": 0}, "on_each_pair's_order": {"agree": 1, "disagree": 0}, "mean_difference": -1.61, "mean_absolute_difference_as_percent_of_the_mean_size": 23.1, "mean_absolute_difference_in_changes_between_members_as_percent_of_their_mean_size": 33.3}}}, {"quantity": "the energy of the whole removal from the bulk crystal, in eV", "methods_and_checks": ["A model of a step in thermal atomic layer etching. Materials and reagents are varied systematically, so this pair needn't be a known or workable etch. Each value is the energy of its equation's right side less the left, so a large positive one is a very unfavourable step. What isn't in square brackets is a gas. Each gas is the one written molecule, though some would condense or form dimers, as those of Al and Ga do strongly. Plane-wave PAW DFT, with no zero-point terms. Learned potentials proposed the structures, r²SCAN+rVV10 converged them, and any other method is a single point on those. RPBE has no dispersion term, so can put a state that dispersion binds, as it does a large adsorbed molecule, far too high. This sort missed our check against the temperatures at which chlorosilanes and TiCl₄ begin to etch fluoride powders, which tests only an order. Over 17 cases, the energy of an atom's whole removal from one flat face in r²SCAN+rVV10 put 28 of 38 like pairs (74%) in the measured order, where the mark was 75% and chance gives 50%. Those cases rest on seven slabs, and no other ligand or sort of surface was tested. With two or more ligands on the atom, one search alone can miss a far lower form. "], "members": [{"member": "1", "note": "[Ca's share of the crystal] + H(Me₂amd) → CaF(Me₂amd) + HF.", "r²SCAN+rVV10": 4.87, "HSE06-D3(BJ)": 4.75, "rev-vdW-DF2": 4.42, "RPBE": 3.57, "ωB97M-V": 4.81}, {"member": "2", "note": "[Ca's share of the crystal] + 2 H(Me₂amd) → Ca(Me₂amd)₂ + 2 HF.", "r²SCAN+rVV10": 5.26, "HSE06-D3(BJ)": 5.08, "rev-vdW-DF2": 4.84, "RPBE": 4.1, "ωB97M-V": 5.2}], "agreement": {"margin": 0.03, "all methods but RPBE": {"on_each_member's_sign": {"agree": 2, "disagree": 0}, "on_each_pair's_order": {"agree": 1, "disagree": 0}}, "all methods": {"on_each_member's_sign": {"agree": 2, "disagree": 0}, "on_each_pair's_order": {"agree": 1, "disagree": 0}}, "HSE06-D3(BJ) against r²SCAN+rVV10": {"on_each_member's_sign": {"agree": 2, "disagree": 0}, "on_each_pair's_order": {"agree": 1, "disagree": 0}, "mean_difference": -0.15, "mean_absolute_difference_as_percent_of_the_mean_size": 3.0, "mean_absolute_difference_in_changes_between_members_as_percent_of_their_mean_size": 15.4}, "rev-vdW-DF2 against r²SCAN+rVV10": {"on_each_member's_sign": {"agree": 2, "disagree": 0}, "on_each_pair's_order": {"agree": 1, "disagree": 0}, "mean_difference": -0.435, "mean_absolute_difference_as_percent_of_the_mean_size": 8.6, "mean_absolute_difference_in_changes_between_members_as_percent_of_their_mean_size": 7.7}, "ωB97M-V against r²SCAN+rVV10": {"on_each_member's_sign": {"agree": 2, "disagree": 0}, "on_each_pair's_order": {"agree": 1, "disagree": 0}, "mean_difference": -0.06, "mean_absolute_difference_as_percent_of_the_mean_size": 1.2, "mean_absolute_difference_in_changes_between_members_as_percent_of_their_mean_size": 0.0}, "RPBE against r²SCAN+rVV10": {"on_each_member's_sign": {"agree": 2, "disagree": 0}, "on_each_pair's_order": {"agree": 1, "disagree": 0}, "mean_difference": -1.23, "mean_absolute_difference_as_percent_of_the_mean_size": 24.3, "mean_absolute_difference_in_changes_between_members_as_percent_of_their_mean_size": 35.9}}}]}